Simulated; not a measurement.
{"formula": "La3Mg4Zn4", "space_group": "Immm", "property": "electric field gradients and quadrupole couplings", "method": {"name": "r²SCAN", "program": "dft", "known_error": "These runs use the DFT code's usual PAW data, as the ground state did."}, "notes": ["The gradients are for atoms at rest. Vzz is the tensor's principal value of largest size. A coupling is the size of eQVzz/h, for the isotope's tabulated quadrupole moment Q (Stone, IAEA, INDC(NDS)-0833, 2021). A site's number counts its element's sites in the structure's order.", "The remaining notes are on the crystal's structure and ground state.", "r²SCAN can give a metal moments that are too large, or that the real one lacks, and can choose the wrong order."], "caution": "Some of these results are doubtful; see the notes after them.", "structure": {"cell": {"a": 4.557, "b": 7.82, "c": 14.888}, "sites": [["La", "2a", 0, 0, 0], ["La", "4j", 0.5, 0, 0.3893], ["Mg", "8l", 0, 0.3088, 0.3233], ["Zn", "4h", 0, 0.1914, 0.5], ["Zn", "4i", 0, 0, 0.2269]], "relaxed_in": "r²SCAN", "starting_structure": "a calculated one from the Alexandria database"}, "values": {"sites": {"La1": {"Vzz_1e21_V_per_m2": -6.16, "asymmetry": 0.53, "Vzz_axis": "along b", "isotope": "139La", "quadrupole_coupling_size_MHz": 30.7, "highest_NQR_line_MHz": 6.38}, "La2": {"Vzz_1e21_V_per_m2": 13.3, "asymmetry": 0.71, "Vzz_axis": "along c (towards a neighbouring La)", "isotope": "139La", "quadrupole_coupling_size_MHz": 66.5, "highest_NQR_line_MHz": 13.5}, "Mg": {"Vzz_1e21_V_per_m2": -0.78, "asymmetry": 0.15, "isotope": "25Mg", "quadrupole_coupling_size_MHz": 3.74, "highest_NQR_line_MHz": 1.12}, "Zn1": {"Vzz_1e21_V_per_m2": -1.36, "asymmetry": 0.63, "isotope": "67Zn", "quadrupole_coupling_size_MHz": 4.02, "highest_NQR_line_MHz": 1.13}, "Zn2": {"Vzz_1e21_V_per_m2": 2.31, "asymmetry": 0.98, "isotope": "67Zn", "quadrupole_coupling_size_MHz": 6.82, "highest_NQR_line_MHz": 1.81}}}, "ground_state": {"method": "r²SCAN", "program": "dft", "energy_above_hull_meV_per_atom": 55, "magnetic_order": "antiferromagnetic", "kind_of_order_is_decided_in_this_method": false}, "notes_on_the_results": {"notes": ["At Mg, Zn1 and Zn2, a coarser mesh of k-points may change the gradient by up to a quarter, or by 0.04 × 10²¹ V/m² where it is small.", "The gradients are those of the magnetic state, whose order, uneven filling of the orbitals or slight distortion can give a site a gradient or an asymmetry that the structure's symmetry forbids. Where it makes a site's atoms differ, the largest is given. Vzz runs from −0.78 to −0.75 at Mg. An NQR line leaves out the hyperfine field of that order, which would split it.", "Where the asymmetry is near 1, Vzz's sign and axis say little."]}, "run_times": {"this_property": ["r²SCAN single point with electric field gradients (22 atoms, 384 k-points, spin-polarised): 3.6 min on 16 vCPUs (Intel Xeon).", "r²SCAN single point with electric field gradients on a coarser k-mesh as a check (22 atoms, 225 k-points, spin-polarised): 1.8 min on 16 vCPUs (Intel Xeon).", "Together these used 86 vCPU-minutes."]}}